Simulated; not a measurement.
{"formula": "MnNi2", "space_group": "Pnma", "property": "magnetic ground state among collinear orders", "method": {"name": "r²SCAN", "program": "dft", "known_error": "On metals of V to Ni other than oxides and halides in our tests, it told rightly whether a magnet has a net moment or is an antiferromagnet in 82 of 96, made strong magnets' net moments 14% too large on average, and gave moments to 13 of 22 that have no magnetic order. Its competing phases and elements may have used any of our builds. Put on one zero, their energies agreed within 0.13 meV per atom in nine of ten, but about one magnetic run in fifty ended in another state."}, "notes": ["The moments are spins alone, and a site's is that within a sphere whose radius is about 0.4 of its atom's shortest bond.", "A label such as Ni1 counts that element's sites, in the structure's order.", "Moments that are too large can reverse the polarisation's sign, as they do in iron.", "In our tests r²SCAN made most magnetic metals' net moments too large, a few by over half. A weak moment can be several times too large, and even a large one may not be real.", "r²SCAN's large moments on Mn made several metals' volumes over 5% too large in our tests."], "caution": "Some of these results are doubtful; see the notes after them.", "structure": {"cell": {"a": 4.991, "b": 3.721, "c": 7.486}, "sites": [["Mn", "4c", 0.1464, 0.25, 0.0953], ["Ni", "4c", 0.0982, 0.25, 0.7527], ["Ni", "4c", 0.1388, 0.25, 0.4245]], "relaxed_in": "r²SCAN", "starting_structure": "a calculated one from the Alexandria database"}, "values": {"magnetic_order": "ferromagnetic", "kind_of_order_is_decided_in_this_method": false, "net_moment_μB_per_formula_unit": 5.06, "magnetisation_T": 1.7, "site_moments_μB": {"Mn": 3.57, "Ni1": 0.83, "Ni2": 0.74}, "spin_polarisation_at_fermi_level_percent": -54, "list_of_orders": [{"order": "parallel spins", "energy_meV_per_magnetic_atom": 0}, {"order": "spins opposed in all of the Mn–Mn pairs at 2.76 Å and none at 3.41 Å", "energy_meV_per_magnetic_atom": 20}, {"order": "spins opposed in all of the Mn–Mn pairs at 2.76 Å and all at 3.41 Å", "energy_meV_per_magnetic_atom": 55}, {"order": "spins opposed in all of the Mn–Mn pairs at 2.76 Å and half at 3.41 Å", "energy_meV_per_magnetic_atom": 55}]}, "ground_state": {"method": "r²SCAN", "program": "dft", "energy_above_hull_meV_per_atom": 56}, "notes_on_the_results": {"notes": ["By their coarse meshes of k-points, the list's energies can be several meV off.", "The polarisation is averaged over about 0.1 eV, and is negative since it favours the minority spin.", "The magnetic order is undecided, since the lowest states are too close to rank with confidence. One of them has opposed spins and no net moment, and the values are for another.", "This is the lowest state found from 13 collinear starts. The list's distances and energies, per Mn or Ni atom, are from rougher runs with fewer k-points, on the structure relaxed from parallel spins. With the two compared states relaxed and with the full k-points, the best other state lies 0.3 meV per Mn or Ni atom higher. The list leaves out further states, from +58 up.", "The best other state, which lay at +20 meV per Mn or Ni atom in the rougher runs, has relaxed into a structure that differs from the ground state's by a strain of up to 4.4% and shifts of up to 0.12 Å. A start with parallel spins that is relaxed from there reaches no clearly lower form."]}}